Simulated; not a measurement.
{"formula": "CaMg4Si3", "space_group": "P4/mmm", "property": "surface energy and work function", "of": {"face": "(0 0 1)", "termination": "half a plane of Ca, with Si at 1.19 Å beneath it as cut"}, "method": {"name": "r²SCAN on a slab", "program": "dft", "known_error": "In our r²SCAN tests, work functions were 0.2 eV too low on average and up to 0.7 (37 faces of 16 crystals), and five elements' mean surface energies within 21% of measurement; compounds' are untested."}, "notes": ["The surface stress is rough: in our test on one face of a metal, it went from 0.8 to 1.9 N/m with the mesh and the thickness.", "The cut leaves half of one plane on each side, and a face that ends in a whole plane can have very different values.", "The cut breaks 20.3 Ca–Mg (3.52 Å), 20.3 Ca–Si (3.35 Å) and 5.1 Si–Si (2.38 Å) bonds per nm², for the two new faces together.", "The slab is bare and stoichiometric. A learned potential (PET-OMat) chose its cut and starting positions, from which r²SCAN relaxed it. A reconstruction may have been missed, and no other thickness was tried."], "structure": {"cell": {"a": 4.436, "c": 8.668}, "sites": [["Ca", "1a", 0, 0, 0], ["Mg", "4i", 0, 0.5, 0.316], ["Si", "1b", 0, 0, 0.5], ["Si", "2h", 0.5, 0.5, 0.1374]], "relaxed_in": "r²SCAN", "starting_structure": "a calculated one from the Alexandria database", "slab": {"atoms": 32, "thickness_A": 17.3, "surface_cell": {"a": 4.44, "b": 8.87, "gamma": 90.0}}}, "values": {"surface_energy_J_per_m2": 1.11, "work_function_eV": 3.61, "tensile_surface_stress_averaged_over_directions_N_per_m": 0.8, "outer_atoms_move_out_from_slab_middle_A": {"Ca": -0.2}}, "ground_state": {"method": "r²SCAN", "program": "dft", "energy_above_hull_meV_per_atom": 23, "magnetic_order": "none"}, "run_times": {"this_property": ["The learned potential PET-OMat, first guess at the structure, which DFT may not use (8 atoms): 10 s on 4 vCPUs (AMD EPYC).", "The learned potential PET-OMat, screening and relaxations of candidate slabs, 3 runs (at most 112 atoms): from 28 s (1 face) to 4.3 min (12 faces) on 16 vCPUs, summing to 5.7 min.", "r²SCAN relaxation in a fixed cell, 3 runs (cell with vacuum): from 41 s (32 atoms, 45 k-points, 5 steps) to 62 s (32 atoms, 27 k-points, 4 steps) on 16 vCPUs (Intel Xeon), summing to 2.4 min.", "r²SCAN single point, 4 runs: from 32 s (16 atoms, 728 k-points) to 71 s (24 atoms, 91 k-points, cell with vacuum) on 16 vCPUs (Intel Xeon), summing to 3.7 min.", "r²SCAN single point, 2 runs (8 atoms, 1,365 k-points): 28 to 43 s each on 4 vCPUs (Intel Xeon).", "Together these used 3.2 vCPU-hours.", "These runs were for 3 cuts of its faces together."]}}